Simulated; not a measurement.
{"material": "amorphous Hf₀.₉Y₀.₁O₁.₆₇N₀.₁₉ on 4H-SiC", "family": "amorphous insulators on GaN and silicon carbide", "design": {"channel": "4H-SiC", "host": "Hf", "guest": "Y", "share": 0.1, "nitrogen": 0.1}, "what": "one periodic stack of partly crystallised Hf₀.₉Y₀.₁O₁.₆₇N₀.₁₉ and 4H-SiC(0001), with two interfaces", "formula": "Hf29Y3C120H24N7O64Si120", "method": "Quenched from the melt with the learned potential PET-MAD, and partly relaxed in r²SCAN with the channel's inner planes held. The barriers use this stack's line-up, HSE06 edges for the channel, and dielectric-dependent PBE0 edges for the vibrating glass. The channel is two mirrored halves, whose backs are capped with hydrogen and face each other across a gap.", "check_against_measurements": {"summary": "Barriers for holes were compared with 18 photoemission values from three groups, mostly of simple oxides on GaN. A change of insulator within one group's values was 0.63 eV off, against 1.03 eV for predicting no change, but among the metal oxides alone it was hardly better than predicting no change. Barriers for electrons failed the same check (1.6 eV off, no better than no change), and oxynitrides, the interface's own dipole and the other properties are unchecked.", "properties": {"barrier for holes": {"bar": "missed, with an error in a change of 0.63 eV, where 0.5 was allowed and predicting no change gives 1.03", "least_change_taken_as_resolved": "0.65 eV"}}, "failed": {"barrier for electrons": "an error in a change of 1.63 eV, against a bar of 0.50 and 1.60 for predicting no change"}}, "known_limit": "Against 12 measured cases on GaN and SiC, ten of this method's conduction edges were within about 0.8 eV, as often high as low. MgO's was about 3 eV too low, and that of an oxide of Al and Ti 1.5 eV too high. So a change in the barrier for electrons between insulators was no better than predicting none.", "caveats": ["By our own rule, a cell is partly crystallised if its cations' strongest Bragg peak is over half a perfect crystal's. Glassy ones have 0.15 to 0.4 of it, and some lie between.", "The hybrid's gaps of these glasses can miss those of real films by about 2 eV either way. Silica's is 9.9 eV against a measured 8.9 (Afanas'ev and Stesmans, 2000), and MgO's barriers on GaN are 2.3 eV for holes and 0.1 for electrons, against a measured 1.2 and 2.8 (Supardan and colleagues, 2019)."], "against_photoemission": "This very pair wasn't compared. In the check's HfO₂ on 4H-SiC, the insulator's conduction edge over the channel's valence edge is 0.23 eV above one group's measured value, and the barrier for holes is 0.57 eV above one group's measured value. Nitrogen moves the valence edge, and this design may miss by another amount.", "quench_ps": 13.8, "partly_crystallised": true, "strongest_bragg_peak_of_the_cations": 0.541, "barriers_ev": {"electrons": 0.932, "holes": 1.174}, "r2scan_gap_at_one_k_point_ev": 1.343, "largest_force_left_ev_angstrom": 0.097, "structure_from_learned_potential": {"lattice_angstrom": [[9.228, 5.328, 0.0], [-9.228, 5.328, 0.0], [0.0, 0.0, 43.831]], "sites_fractional": [["Si", 0.9947, 0.4993, 0.6232], ["Si", 0.1628, 0.8297, 0.6262], ["Si", 0.9994, 0.0026, 0.6263], ["Si", 0.1685, 0.3369, 0.6258], ["Si", 0.3298, 0.6657, 0.6233], ["Si", 0.332, 0.1731, 0.6264], ["Si", 0.4975, 0.5052, 0.6252], ["Si", 0.666, 0.8367, 0.6265], ["Si", 0.4998, 0.0018, 0.6173], ["Si", 0.6639, 0.3399, 0.6249], ["Si", 0.8359, 0.672, 0.6274], ["Si", 0.8363, 0.1749, 0.6252], ["C", 0.1642, 0.6671, 0.6104], ["C", 0.3309, 0.0014, 0.6129], ["C", 0.1651, 0.1681, 0.6112], ["C", 0.3324, 0.5026, 0.6097], ["C", 0.498, 0.8338, 0.6102], ["C", 0.4976, 0.3371, 0.611], ["C", 0.6678, 0.6702, 0.612], ["C", 0.8328, 0.0043, 0.6119], ["C", 0.6662, 0.1709, 0.611], ["C", 0.8309, 0.5034, 0.6105], ["C", 0.0017, 0.8369, 0.6114], ["C", 0.0016, 0.3364, 0.6103], ["Si", 0.1656, 0.6663, 0.5674], ["Si", 0.3318, 0.0001, 0.5676], ["Si", 0.1661, 0.167, 0.5682], ["Si", 0.3329, 0.4999, 0.5674], ["Si", 0.5, 0.8328, 0.5668], ["Si", 0.4994, 0.3347, 0.568], ["Si", 0.6674, 0.6673, 0.5686], ["Si", 0.8339, 0.0007, 0.5684], ["Si", 0.6672, 0.1678, 0.567], ["Si", 0.8326, 0.5013, 0.5677], ["Si", 0.9999, 0.8337, 0.5683], ["Si", 0.0008, 0.3335, 0.5676], ["C", 0.1667, 0.5, 0.5535], ["C", 0.3333, 0.8333, 0.5535], ["C", 0.1667, 1.0, 0.5535], ["C", 0.3333, 0.3333, 0.5535], ["C", 0.5, 0.6667, 0.5535], ["C", 0.5, 0.1667, 0.5535], ["C", 0.6667, 0.5, 0.5535], ["C", 0.8333, 0.8333, 0.5535], ["C", 0.6667, 1.0, 0.5535], ["C", 0.8333, 0.3333, 0.5535], ["C", 0.0, 0.6667, 0.5535], ["C", 0.0, 0.1667, 0.5535], ["Si", 0.1667, 0.5, 0.5103], ["Si", 0.3333, 0.8333, 0.5103], ["Si", 0.1667, 1.0, 0.5103], ["Si", 0.3333, 0.3333, 0.5103], ["Si", 0.5, 0.6667, 0.5103], ["Si", 0.5, 0.1667, 0.5103], ["Si", 0.6667, 0.5, 0.5103], ["Si", 0.8333, 0.8333, 0.5103], ["Si", 0.6667, 1.0, 0.5103], ["Si", 0.8333, 0.3333, 0.5103], ["Si", 0.0, 0.6667, 0.5103], ["Si", 0.0, 0.1667, 0.5103], ["C", 0.1667, 0.6667, 0.4959], ["C", 0.3333, 0.0, 0.4959], ["C", 0.1667, 0.1667, 0.4959], ["C", 0.3333, 0.5, 0.4959], ["C", 0.5, 0.8333, 0.4959], ["C", 0.5, 0.3333, 0.4959], ["C", 0.6667, 0.6667, 0.4959], ["C", 0.8333, 0.0, 0.4959], ["C", 0.6667, 0.1667, 0.4959], ["C", 0.8333, 0.5, 0.4959], ["C", 0.0, 0.8333, 0.4959], ["C", 0.0, 0.3333, 0.4959], ["Si", 0.1667, 0.6667, 0.4529], ["Si", 0.3333, 0.0, 0.4529], ["Si", 0.1667, 0.1667, 0.4529], ["Si", 0.3333, 0.5, 0.4529], ["Si", 0.5, 0.8333, 0.4529], ["Si", 0.5, 0.3333, 0.4529], ["Si", 0.6667, 0.6667, 0.4529], ["Si", 0.8333, 0.0, 0.4529], ["Si", 0.6667, 0.1667, 0.4529], ["Si", 0.8333, 0.5, 0.4529], ["Si", 0.0, 0.8333, 0.4529], ["Si", 0.0, 0.3333, 0.4529], ["C", 1.0, 0.5, 0.4387], ["C", 0.1667, 0.8333, 0.4387], ["C", 0.0, 0.0, 0.4387], ["C", 0.1667, 0.3333, 0.4387], ["C", 0.3333, 0.6667, 0.4387], ["C", 0.3333, 0.1667, 0.4387], ["C", 0.5, 0.5, 0.4387], ["C", 0.6667, 0.8333, 0.4387], ["C", 0.5, 1.0, 0.4387], ["C", 0.6667, 0.3333, 0.4387], ["C", 0.8333, 0.6667, 0.4387], ["C", 0.8333, 0.1667, 0.4387], ["Si", 1.0, 0.5, 0.3954], ["Si", 0.1667, 0.8333, 0.3954], ["Si", 0.0, 0.0, 0.3954], ["Si", 0.1667, 0.3333, 0.3954], ["Si", 0.3333, 0.6667, 0.3954], ["Si", 0.3333, 0.1667, 0.3954], ["Si", 0.5, 0.5, 0.3954], ["Si", 0.6667, 0.8333, 0.3954], ["Si", 0.5, 1.0, 0.3954], ["Si", 0.6667, 0.3333, 0.3954], ["Si", 0.8333, 0.6667, 0.3954], ["Si", 0.8333, 0.1667, 0.3954], ["C", 0.1667, 0.6667, 0.3811], ["C", 0.3333, 0.0, 0.3811], ["C", 0.1667, 0.1667, 0.3811], ["C", 0.3333, 0.5, 0.3811], ["C", 0.5, 0.8333, 0.3811], ["C", 0.5, 0.3333, 0.3811], ["C", 0.6667, 0.6667, 0.3811], ["C", 0.8333, 0.0, 0.3811], ["C", 0.6667, 0.1667, 0.3811], ["C", 0.8333, 0.5, 0.3811], ["C", 0.0, 0.8333, 0.3811], ["C", 0.0, 0.3333, 0.3811], ["H", 0.1667, 0.6667, 0.3566], ["H", 0.3333, 0.0, 0.3566], ["H", 0.1667, 0.1667, 0.3566], ["H", 0.3333, 0.5, 0.3566], ["H", 0.5, 0.8333, 0.3566], ["H", 0.5, 0.3333, 0.3566], ["H", 0.6667, 0.6667, 0.3566], ["H", 0.8333, 0.0, 0.3566], ["H", 0.6667, 0.1667, 0.3566], ["H", 0.8333, 0.5, 0.3566], ["H", 0.0, 0.8333, 0.3566], ["H", 0.0, 0.3333, 0.3566], ["Si", 0.9974, 0.5008, 0.0019], ["Si", 0.1657, 0.8351, 0.9996], ["Si", 0.0034, 0.9996, 0.9991], ["Si", 0.1699, 0.3323, 0.0003], ["Si", 0.3301, 0.6617, 0.9996], ["Si", 0.3371, 0.169, 0.9999], ["Si", 0.503, 0.5015, 0.9984], ["Si", 0.6681, 0.8371, 0.9998], ["Si", 0.4963, 0.9927, 0.9981], ["Si", 0.6634, 0.3294, 1.0], ["Si", 0.8322, 0.6631, 0.9995], ["Si", 0.8419, 0.1693, 0.0003], ["C", 0.1656, 0.6677, 0.0143], ["C", 0.3342, 0.0002, 0.0138], ["C", 0.1691, 0.166, 0.0143], ["C", 0.3353, 0.4991, 0.0139], ["C", 0.4973, 0.8299, 0.0141], ["C", 0.5015, 0.3339, 0.0143], ["C", 0.6687, 0.6685, 0.0137], ["C", 0.8378, 0.0022, 0.014], ["C", 0.6675, 0.1631, 0.0126], ["C", 0.8291, 0.4964, 0.0145], ["C", 0.9984, 0.8307, 0.0138], ["C", 0.0037, 0.336, 0.0148], ["Si", 0.1668, 0.6673, 0.0575], ["Si", 0.3336, 1.0, 0.0571], ["Si", 0.1672, 0.1665, 0.0573], ["Si", 0.3341, 0.5001, 0.0571], ["Si", 0.4993, 0.8326, 0.0571], ["Si", 0.5003, 0.3336, 0.0573], ["Si", 0.6669, 0.667, 0.0569], ["Si", 0.8343, 0.0004, 0.0572], ["Si", 0.6665, 0.1656, 0.0568], ["Si", 0.832, 0.4993, 0.0577], ["Si", 0.9995, 0.8329, 0.0572], ["Si", 0.0007, 0.3337, 0.0578], ["C", 0.1667, 0.5, 0.0717], ["C", 0.3333, 0.8333, 0.0717], ["C", 0.1667, 1.0, 0.0717], ["C", 0.3333, 0.3333, 0.0717], ["C", 0.5, 0.6667, 0.0717], ["C", 0.5, 0.1667, 0.0717], ["C", 0.6667, 0.5, 0.0717], ["C", 0.8333, 0.8333, 0.0717], ["C", 0.6667, 1.0, 0.0717], ["C", 0.8333, 0.3333, 0.0717], ["C", 0.0, 0.6667, 0.0717], ["C", 0.0, 0.1667, 0.0717], ["Si", 0.1667, 0.5, 0.1149], ["Si", 0.3333, 0.8333, 0.1149], ["Si", 0.1667, 1.0, 0.1149], ["Si", 0.3333, 0.3333, 0.1149], ["Si", 0.5, 0.6667, 0.1149], ["Si", 0.5, 0.1667, 0.1149], ["Si", 0.6667, 0.5, 0.1149], ["Si", 0.8333, 0.8333, 0.1149], ["Si", 0.6667, 1.0, 0.1149], ["Si", 0.8333, 0.3333, 0.1149], ["Si", 0.0, 0.6667, 0.1149], ["Si", 0.0, 0.1667, 0.1149], ["C", 0.1667, 0.6667, 0.1293], ["C", 0.3333, 0.0, 0.1293], ["C", 0.1667, 0.1667, 0.1293], ["C", 0.3333, 0.5, 0.1293], ["C", 0.5, 0.8333, 0.1293], ["C", 0.5, 0.3333, 0.1293], ["C", 0.6667, 0.6667, 0.1293], ["C", 0.8333, 0.0, 0.1293], ["C", 0.6667, 0.1667, 0.1293], ["C", 0.8333, 0.5, 0.1293], ["C", 0.0, 0.8333, 0.1293], ["C", 0.0, 0.3333, 0.1293], ["Si", 0.1667, 0.6667, 0.1723], ["Si", 0.3333, 0.0, 0.1723], ["Si", 0.1667, 0.1667, 0.1723], ["Si", 0.3333, 0.5, 0.1723], ["Si", 0.5, 0.8333, 0.1723], ["Si", 0.5, 0.3333, 0.1723], ["Si", 0.6667, 0.6667, 0.1723], ["Si", 0.8333, 0.0, 0.1723], ["Si", 0.6667, 0.1667, 0.1723], ["Si", 0.8333, 0.5, 0.1723], ["Si", 0.0, 0.8333, 0.1723], ["Si", 0.0, 0.3333, 0.1723], ["C", 1.0, 0.5, 0.1866], ["C", 0.1667, 0.8333, 0.1866], ["C", 0.0, 0.0, 0.1866], ["C", 0.1667, 0.3333, 0.1866], ["C", 0.3333, 0.6667, 0.1866], ["C", 0.3333, 0.1667, 0.1866], ["C", 0.5, 0.5, 0.1866], ["C", 0.6667, 0.8333, 0.1866], ["C", 0.5, 1.0, 0.1866], ["C", 0.6667, 0.3333, 0.1866], ["C", 0.8333, 0.6667, 0.1866], ["C", 0.8333, 0.1667, 0.1866], ["Si", 1.0, 0.5, 0.2298], ["Si", 0.1667, 0.8333, 0.2298], ["Si", 0.0, 0.0, 0.2298], ["Si", 0.1667, 0.3333, 0.2298], ["Si", 0.3333, 0.6667, 0.2298], ["Si", 0.3333, 0.1667, 0.2298], ["Si", 0.5, 0.5, 0.2298], ["Si", 0.6667, 0.8333, 0.2298], ["Si", 0.5, 1.0, 0.2298], ["Si", 0.6667, 0.3333, 0.2298], ["Si", 0.8333, 0.6667, 0.2298], ["Si", 0.8333, 0.1667, 0.2298], ["C", 0.1667, 0.6667, 0.2442], ["C", 0.3333, 0.0, 0.2442], ["C", 0.1667, 0.1667, 0.2442], ["C", 0.3333, 0.5, 0.2442], ["C", 0.5, 0.8333, 0.2442], ["C", 0.5, 0.3333, 0.2442], ["C", 0.6667, 0.6667, 0.2442], ["C", 0.8333, 0.0, 0.2442], ["C", 0.6667, 0.1667, 0.2442], ["C", 0.8333, 0.5, 0.2442], ["C", 0.0, 0.8333, 0.2442], ["C", 0.0, 0.3333, 0.2442], ["H", 0.1667, 0.6667, 0.2686], ["H", 0.3333, 0.0, 0.2686], ["H", 0.1667, 0.1667, 0.2686], ["H", 0.3333, 0.5, 0.2686], ["H", 0.5, 0.8333, 0.2686], ["H", 0.5, 0.3333, 0.2686], ["H", 0.6667, 0.6667, 0.2686], ["H", 0.8333, 0.0, 0.2686], ["H", 0.6667, 0.1667, 0.2686], ["H", 0.8333, 0.5, 0.2686], ["H", 0.0, 0.8333, 0.2686], ["H", 0.0, 0.3333, 0.2686], ["O", 0.5577, 0.2533, 0.7762], ["Hf", 0.4806, 0.2966, 0.8166], ["Hf", 0.8826, 0.5553, 0.9255], ["O", 0.8712, 0.7111, 0.9029], ["O", 0.6843, 0.4177, 0.9053], ["N", 0.6445, 0.8388, 0.6644], ["Hf", 0.0751, 0.0839, 0.8146], ["O", 0.5415, 0.8919, 0.8442], ["O", 0.0467, 0.0211, 0.8994], ["Y", 0.6751, 0.7013, 0.9335], ["N", 0.2359, 0.0377, 0.7969], ["O", 0.1585, 0.8106, 0.6639], ["O", 0.4797, 0.5092, 0.6625], ["O", 0.699, 0.77, 0.84], ["Hf", 0.1788, 0.0363, 0.9317], ["O", 0.161, 0.329, 0.9631], ["O", 0.3773, 0.76, 0.8943], ["Y", 0.8026, 0.0237, 0.6927], ["Hf", 0.7609, 0.8765, 0.7567], ["O", 0.8589, 0.1, 0.7424], ["Hf", 0.3284, 0.3273, 0.6924], ["O", 0.4231, 0.4056, 0.7832], ["Hf", 0.3012, 0.3777, 0.8776], ["O", 0.0367, 0.6903, 0.7177], ["O", 0.4854, 0.5216, 0.7181], ["N", 0.3057, 0.5459, 0.846], ["O", 0.2245, 0.781, 0.8448], ["O", 0.7015, 0.8455, 0.8949], ["Hf", 0.4074, 0.7944, 0.7564], ["Hf", 0.0394, 0.294, 0.7504], ["O", 0.9461, 0.4841, 0.8603], ["O", 0.1123, 0.2578, 0.7906], ["O", 0.6999, 0.1727, 0.7132], ["O", 0.9836, 0.8311, 0.8369], ["O", 0.1496, 0.5006, 0.7715], ["O", 0.171, 0.8467, 0.9616], ["N", 0.8843, 0.9373, 0.7938], ["O", 0.6737, 0.8518, 0.9634], ["O", 0.333, 0.1839, 0.6631], ["O", 0.2099, 0.7676, 0.7704], ["Hf", 0.295, 0.4808, 0.8011], ["Hf", 0.8895, 0.8762, 0.876], ["O", 0.3467, 0.1781, 0.962], ["Hf", 0.5153, 0.71, 0.8694], ["O", 0.5345, 0.2113, 0.8511], ["Hf", 0.6747, 0.1516, 0.9402], ["Hf", 0.8056, 0.364, 0.694], ["O", 0.3168, 0.6788, 0.7178], ["O", 0.8593, 0.1886, 0.962], ["O", 0.9463, 0.6546, 0.7904], ["O", 0.9868, 0.496, 0.6609], ["Hf", 0.1396, 0.8212, 0.809], ["O", 0.1469, 0.4103, 0.8964], ["Hf", 0.0521, 0.3898, 0.9368], ["Hf", 0.9988, 0.5593, 0.7567], ["N", 0.5117, 0.501, 0.9599], ["Hf", 0.3205, 0.0782, 0.7514], ["O", 0.6694, 0.3457, 0.6617], ["Hf", 0.4934, 0.6857, 0.6917], ["Hf", 0.7502, 0.3017, 0.8699], ["O", 0.1715, 0.9854, 0.7212], ["Hf", 0.5758, 0.4488, 0.7487], ["O", 0.3081, 0.6532, 0.9624], ["Hf", 0.315, 0.8104, 0.9355], ["O", 0.0993, 0.6194, 0.9146], ["O", 0.1705, 0.2791, 0.7221], ["O", 0.4252, 0.2611, 0.7261], ["O", 0.7707, 0.1861, 0.8367], ["O", 0.8313, 0.6474, 0.9616], ["O", 0.5885, 0.8376, 0.7266], ["N", 0.4908, 0.5305, 0.8943], ["Hf", 0.7372, 0.9926, 0.8254], ["O", 0.326, 0.6659, 0.661], ["O", 0.6531, 0.3152, 0.961], ["O", 0.859, 0.8662, 0.7184], ["O", 0.6985, 0.6618, 0.7674], ["O", 0.7602, 0.4594, 0.7295], ["O", 0.8377, 0.1981, 0.6619], ["O", 0.2822, 0.9498, 0.9078], ["O", 0.8694, 0.3391, 0.7677], ["Hf", 0.1551, 0.5909, 0.8705], ["N", 0.4921, 0.9829, 0.9585], ["O", 0.9837, 0.499, 0.9642], ["O", 0.2926, 0.275, 0.8369], ["O", 0.4551, 0.0025, 0.747], ["O", 0.6566, 0.4862, 0.8219], ["O", 0.0154, 0.4401, 0.7163], ["O", 0.9337, 0.0584, 0.8485], ["O", 0.6449, 0.975, 0.7815], ["O", 0.3106, 0.2336, 0.9075], ["Hf", 0.7895, 0.6923, 0.8101], ["O", 0.022, 0.0011, 0.9624], ["Y", 0.4239, 0.9806, 0.8684], ["Hf", 0.4977, 0.3563, 0.9308], ["Hf", 0.148, 0.6315, 0.6898], ["O", 0.6235, 0.1123, 0.8969], ["O", 0.8575, 0.6872, 0.664], ["O", 0.9917, 0.9958, 0.664], ["Hf", 0.0061, 0.8483, 0.6945], ["Hf", 0.6785, 0.1596, 0.7586], ["O", 0.4375, 0.6751, 0.7856], ["O", 0.1838, 0.343, 0.6624], ["O", 0.8635, 0.3347, 0.914]]}, "structure_after_r2scan": {"lattice_angstrom": [[9.228, 5.328, 0.0], [-9.228, 5.328, 0.0], [0.0, 0.0, 43.831]], "sites_fractional": [["Si", 0.9941, 0.4969, 0.6235], ["Si", 0.1629, 0.8278, 0.6264], ["Si", 0.9993, 0.0005, 0.6267], ["Si", 0.1684, 0.3352, 0.6261], ["Si", 0.3295, 0.6642, 0.6234], ["Si", 0.3316, 0.1706, 0.6265], ["Si", 0.4972, 0.5029, 0.6253], ["Si", 0.6647, 0.8342, 0.6268], ["Si", 0.4998, 0.0005, 0.6178], ["Si", 0.6636, 0.3377, 0.6252], ["Si", 0.8352, 0.6695, 0.6275], ["Si", 0.8359, 0.1726, 0.6254], ["C", 0.1635, 0.665, 0.6105], ["C", 0.3308, 0.9997, 0.6128], ["C", 0.1647, 0.1664, 0.6114], ["C", 0.3323, 0.5011, 0.6099], ["C", 0.4976, 0.8326, 0.6103], ["C", 0.4975, 0.3351, 0.6112], ["C", 0.6673, 0.6683, 0.6121], ["C", 0.8326, 0.0022, 0.6122], ["C", 0.6662, 0.1694, 0.611], ["C", 0.8306, 0.5015, 0.6106], ["C", 0.0014, 0.8352, 0.6116], ["C", 0.0013, 0.3346, 0.6105], ["Si", 0.1653, 0.6658, 0.5676], ["Si", 0.3319, 0.9998, 0.5676], ["Si", 0.1661, 0.1668, 0.5684], ["Si", 0.3327, 0.4995, 0.5676], ["Si", 0.4999, 0.8326, 0.5669], ["Si", 0.4995, 0.3344, 0.5681], ["Si", 0.6675, 0.6669, 0.5687], ["Si", 0.8339, 0.0003, 0.5686], ["Si", 0.6672, 0.1675, 0.5671], ["Si", 0.8324, 0.5009, 0.5679], ["Si", 1.0, 0.8333, 0.5685], ["Si", 0.0009, 0.3332, 0.5678], ["C", 0.1667, 0.5, 0.5535], ["C", 0.3333, 0.8333, 0.5535], ["C", 0.1667, 1.0, 0.5535], ["C", 0.3333, 0.3333, 0.5535], ["C", 0.5, 0.6667, 0.5535], ["C", 0.5, 0.1667, 0.5535], ["C", 0.6667, 0.5, 0.5535], ["C", 0.8333, 0.8333, 0.5535], ["C", 0.6667, 1.0, 0.5535], ["C", 0.8333, 0.3333, 0.5535], ["C", 0.0, 0.6667, 0.5535], ["C", 0.0, 0.1667, 0.5535], ["Si", 0.1667, 0.5, 0.5103], ["Si", 0.3333, 0.8333, 0.5103], ["Si", 0.1667, 1.0, 0.5103], ["Si", 0.3333, 0.3333, 0.5103], ["Si", 0.5, 0.6667, 0.5103], ["Si", 0.5, 0.1667, 0.5103], ["Si", 0.6667, 0.5, 0.5103], ["Si", 0.8333, 0.8333, 0.5103], ["Si", 0.6667, 1.0, 0.5103], ["Si", 0.8333, 0.3333, 0.5103], ["Si", 0.0, 0.6667, 0.5103], ["Si", 0.0, 0.1667, 0.5103], ["C", 0.1667, 0.6667, 0.4959], ["C", 0.3333, 0.0, 0.4959], ["C", 0.1667, 0.1667, 0.4959], ["C", 0.3333, 0.5, 0.4959], ["C", 0.5, 0.8333, 0.4959], ["C", 0.5, 0.3333, 0.4959], ["C", 0.6667, 0.6667, 0.4959], ["C", 0.8333, 0.0, 0.4959], ["C", 0.6667, 0.1667, 0.4959], ["C", 0.8333, 0.5, 0.4959], ["C", 0.0, 0.8333, 0.4959], ["C", 0.0, 0.3333, 0.4959], ["Si", 0.1667, 0.6667, 0.4529], ["Si", 0.3333, 0.0, 0.4529], ["Si", 0.1667, 0.1667, 0.4529], ["Si", 0.3333, 0.5, 0.4529], ["Si", 0.5, 0.8333, 0.4529], ["Si", 0.5, 0.3333, 0.4529], ["Si", 0.6667, 0.6667, 0.4529], ["Si", 0.8333, 0.0, 0.4529], ["Si", 0.6667, 0.1667, 0.4529], ["Si", 0.8333, 0.5, 0.4529], ["Si", 0.0, 0.8333, 0.4529], ["Si", 0.0, 0.3333, 0.4529], ["C", 1.0, 0.5, 0.4387], ["C", 0.1667, 0.8333, 0.4387], ["C", 0.0, 0.0, 0.4387], ["C", 0.1667, 0.3333, 0.4387], ["C", 0.3333, 0.6667, 0.4387], ["C", 0.3333, 0.1667, 0.4387], ["C", 0.5, 0.5, 0.4387], ["C", 0.6667, 0.8333, 0.4387], ["C", 0.5, 1.0, 0.4387], ["C", 0.6667, 0.3333, 0.4387], ["C", 0.8333, 0.6667, 0.4387], ["C", 0.8333, 0.1667, 0.4387], ["Si", 1.0, 0.5, 0.3954], ["Si", 0.1667, 0.8333, 0.3954], ["Si", 0.0, 0.0, 0.3954], ["Si", 0.1667, 0.3333, 0.3954], ["Si", 0.3333, 0.6667, 0.3954], ["Si", 0.3333, 0.1667, 0.3954], ["Si", 0.5, 0.5, 0.3954], ["Si", 0.6667, 0.8333, 0.3954], ["Si", 0.5, 1.0, 0.3954], ["Si", 0.6667, 0.3333, 0.3954], ["Si", 0.8333, 0.6667, 0.3954], ["Si", 0.8333, 0.1667, 0.3954], ["C", 0.1667, 0.6667, 0.3811], ["C", 0.3333, 0.0, 0.3811], ["C", 0.1667, 0.1667, 0.3811], ["C", 0.3333, 0.5, 0.3811], ["C", 0.5, 0.8333, 0.3811], ["C", 0.5, 0.3333, 0.3811], ["C", 0.6667, 0.6667, 0.3811], ["C", 0.8333, 0.0, 0.3811], ["C", 0.6667, 0.1667, 0.3811], ["C", 0.8333, 0.5, 0.3811], ["C", 0.0, 0.8333, 0.3811], ["C", 0.0, 0.3333, 0.3811], ["H", 0.1667, 0.6667, 0.3566], ["H", 0.3333, 0.0, 0.3566], ["H", 0.1667, 0.1667, 0.3566], ["H", 0.3333, 0.5, 0.3566], ["H", 0.5, 0.8333, 0.3566], ["H", 0.5, 0.3333, 0.3566], ["H", 0.6667, 0.6667, 0.3566], ["H", 0.8333, 0.0, 0.3566], ["H", 0.6667, 0.1667, 0.3566], ["H", 0.8333, 0.5, 0.3566], ["H", 0.0, 0.8333, 0.3566], ["H", 0.0, 0.3333, 0.3566], ["Si", 0.9975, 0.4994, 0.0023], ["Si", 0.1662, 0.8338, 0.9999], ["Si", 0.0039, 0.9989, 0.9994], ["Si", 0.1693, 0.3317, 0.0007], ["Si", 0.3305, 0.6611, 0.0002], ["Si", 0.3368, 0.1682, 0.0], ["Si", 0.5028, 0.5001, 0.9987], ["Si", 0.6683, 0.836, 0.0002], ["Si", 0.4967, 0.9922, 0.9984], ["Si", 0.6642, 0.3293, 0.0002], ["Si", 0.8331, 0.6624, 0.9999], ["Si", 0.8409, 0.1679, 0.0006], ["C", 0.1656, 0.6667, 0.0144], ["C", 0.3341, 0.9996, 0.0138], ["C", 0.1692, 0.1658, 0.0144], ["C", 0.3352, 0.4982, 0.0141], ["C", 0.4979, 0.8293, 0.0143], ["C", 0.5016, 0.3328, 0.0144], ["C", 0.669, 0.6675, 0.0138], ["C", 0.8379, 0.0013, 0.0142], ["C", 0.6675, 0.1627, 0.0129], ["C", 0.8297, 0.4959, 0.0148], ["C", 0.9991, 0.83, 0.014], ["C", 0.0031, 0.3347, 0.0151], ["Si", 0.1666, 0.6671, 0.0575], ["Si", 0.3335, 0.9999, 0.057], ["Si", 0.1672, 0.1665, 0.0573], ["Si", 0.3341, 0.4998, 0.0572], ["Si", 0.4993, 0.8325, 0.0572], ["Si", 0.5002, 0.3333, 0.0573], ["Si", 0.667, 0.6667, 0.057], ["Si", 0.8345, 0.0003, 0.0572], ["Si", 0.6663, 0.1654, 0.0569], ["Si", 0.832, 0.4992, 0.0577], ["Si", 0.9996, 0.8326, 0.0572], ["Si", 0.0006, 0.3334, 0.0578], ["C", 0.1667, 0.5, 0.0717], ["C", 0.3333, 0.8333, 0.0717], ["C", 0.1667, 1.0, 0.0717], ["C", 0.3333, 0.3333, 0.0717], ["C", 0.5, 0.6667, 0.0717], ["C", 0.5, 0.1667, 0.0717], ["C", 0.6667, 0.5, 0.0717], ["C", 0.8333, 0.8333, 0.0717], ["C", 0.6667, 1.0, 0.0717], ["C", 0.8333, 0.3333, 0.0717], ["C", 0.0, 0.6667, 0.0717], ["C", 0.0, 0.1667, 0.0717], ["Si", 0.1667, 0.5, 0.1149], ["Si", 0.3333, 0.8333, 0.1149], ["Si", 0.1667, 1.0, 0.1149], ["Si", 0.3333, 0.3333, 0.1149], ["Si", 0.5, 0.6667, 0.1149], ["Si", 0.5, 0.1667, 0.1149], ["Si", 0.6667, 0.5, 0.1149], ["Si", 0.8333, 0.8333, 0.1149], ["Si", 0.6667, 1.0, 0.1149], ["Si", 0.8333, 0.3333, 0.1149], ["Si", 0.0, 0.6667, 0.1149], ["Si", 0.0, 0.1667, 0.1149], ["C", 0.1667, 0.6667, 0.1293], ["C", 0.3333, 0.0, 0.1293], ["C", 0.1667, 0.1667, 0.1293], ["C", 0.3333, 0.5, 0.1293], ["C", 0.5, 0.8333, 0.1293], ["C", 0.5, 0.3333, 0.1293], ["C", 0.6667, 0.6667, 0.1293], ["C", 0.8333, 0.0, 0.1293], ["C", 0.6667, 0.1667, 0.1293], ["C", 0.8333, 0.5, 0.1293], ["C", 0.0, 0.8333, 0.1293], ["C", 0.0, 0.3333, 0.1293], ["Si", 0.1667, 0.6667, 0.1723], ["Si", 0.3333, 0.0, 0.1723], ["Si", 0.1667, 0.1667, 0.1723], ["Si", 0.3333, 0.5, 0.1723], ["Si", 0.5, 0.8333, 0.1723], ["Si", 0.5, 0.3333, 0.1723], ["Si", 0.6667, 0.6667, 0.1723], ["Si", 0.8333, 0.0, 0.1723], ["Si", 0.6667, 0.1667, 0.1723], ["Si", 0.8333, 0.5, 0.1723], ["Si", 0.0, 0.8333, 0.1723], ["Si", 0.0, 0.3333, 0.1723], ["C", 1.0, 0.5, 0.1866], ["C", 0.1667, 0.8333, 0.1866], ["C", 0.0, 0.0, 0.1866], ["C", 0.1667, 0.3333, 0.1866], ["C", 0.3333, 0.6667, 0.1866], ["C", 0.3333, 0.1667, 0.1866], ["C", 0.5, 0.5, 0.1866], ["C", 0.6667, 0.8333, 0.1866], ["C", 0.5, 1.0, 0.1866], ["C", 0.6667, 0.3333, 0.1866], ["C", 0.8333, 0.6667, 0.1866], ["C", 0.8333, 0.1667, 0.1866], ["Si", 1.0, 0.5, 0.2298], ["Si", 0.1667, 0.8333, 0.2298], ["Si", 0.0, 0.0, 0.2298], ["Si", 0.1667, 0.3333, 0.2298], ["Si", 0.3333, 0.6667, 0.2298], ["Si", 0.3333, 0.1667, 0.2298], ["Si", 0.5, 0.5, 0.2298], ["Si", 0.6667, 0.8333, 0.2298], ["Si", 0.5, 1.0, 0.2298], ["Si", 0.6667, 0.3333, 0.2298], ["Si", 0.8333, 0.6667, 0.2298], ["Si", 0.8333, 0.1667, 0.2298], ["C", 0.1667, 0.6667, 0.2442], ["C", 0.3333, 0.0, 0.2442], ["C", 0.1667, 0.1667, 0.2442], ["C", 0.3333, 0.5, 0.2442], ["C", 0.5, 0.8333, 0.2442], ["C", 0.5, 0.3333, 0.2442], ["C", 0.6667, 0.6667, 0.2442], ["C", 0.8333, 0.0, 0.2442], ["C", 0.6667, 0.1667, 0.2442], ["C", 0.8333, 0.5, 0.2442], ["C", 0.0, 0.8333, 0.2442], ["C", 0.0, 0.3333, 0.2442], ["H", 0.1667, 0.6667, 0.2686], ["H", 0.3333, 0.0, 0.2686], ["H", 0.1667, 0.1667, 0.2686], ["H", 0.3333, 0.5, 0.2686], ["H", 0.5, 0.8333, 0.2686], ["H", 0.5, 0.3333, 0.2686], ["H", 0.6667, 0.6667, 0.2686], ["H", 0.8333, 0.0, 0.2686], ["H", 0.6667, 0.1667, 0.2686], ["H", 0.8333, 0.5, 0.2686], ["H", 0.0, 0.8333, 0.2686], ["H", 0.0, 0.3333, 0.2686], ["O", 0.5555, 0.2417, 0.7759], ["Hf", 0.4771, 0.2837, 0.8162], ["Hf", 0.8752, 0.5425, 0.9265], ["O", 0.8651, 0.6954, 0.9027], ["O", 0.6775, 0.4028, 0.9055], ["N", 0.6424, 0.8338, 0.6648], ["Hf", 0.0723, 0.0678, 0.8148], ["O", 0.5408, 0.8804, 0.8445], ["O", 0.0406, 0.0006, 0.9], ["Y", 0.6762, 0.6987, 0.9344], ["N", 0.2388, 0.025, 0.7979], ["O", 0.1591, 0.8077, 0.6641], ["O", 0.4794, 0.5046, 0.6626], ["O", 0.6966, 0.7556, 0.8402], ["Hf", 0.1779, 0.0284, 0.9322], ["O", 0.1605, 0.3297, 0.9634], ["O", 0.3778, 0.751, 0.8949], ["Y", 0.8037, 0.0166, 0.6926], ["Hf", 0.7586, 0.8637, 0.7564], ["O", 0.8535, 0.0891, 0.7428], ["Hf", 0.3264, 0.3196, 0.6924], ["O", 0.4214, 0.3944, 0.7828], ["Hf", 0.2955, 0.3667, 0.8771], ["O", 0.0353, 0.6819, 0.7176], ["O", 0.4822, 0.5124, 0.7182], ["N", 0.3035, 0.5353, 0.8462], ["O", 0.2229, 0.7716, 0.8453], ["O", 0.6991, 0.8333, 0.8947], ["Hf", 0.4055, 0.7815, 0.7567], ["Hf", 0.0363, 0.2816, 0.7506], ["O", 0.946, 0.4726, 0.86], ["O", 0.1082, 0.2399, 0.79], ["O", 0.6973, 0.1636, 0.713], ["O", 0.9827, 0.8196, 0.8365], ["O", 0.1431, 0.484, 0.7725], ["O", 0.1727, 0.8436, 0.9618], ["N", 0.8798, 0.9233, 0.7939], ["O", 0.6742, 0.8495, 0.9637], ["O", 0.3312, 0.1769, 0.6633], ["O", 0.2075, 0.7513, 0.771], ["Hf", 0.29, 0.465, 0.8014], ["Hf", 0.8858, 0.8603, 0.8758], ["O", 0.3461, 0.1765, 0.9621], ["Hf", 0.5131, 0.6983, 0.8693], ["O", 0.5336, 0.2016, 0.8506], ["Hf", 0.6741, 0.1508, 0.9402], ["Hf", 0.8047, 0.3551, 0.6938], ["O", 0.3133, 0.6658, 0.7182], ["O", 0.8562, 0.186, 0.9624], ["O", 0.9438, 0.6407, 0.7907], ["O", 0.9855, 0.4915, 0.6611], ["Hf", 0.1384, 0.8075, 0.8093], ["O", 0.1432, 0.4001, 0.8963], ["Hf", 0.0515, 0.3877, 0.9367], ["Hf", 0.996, 0.5472, 0.7569], ["N", 0.513, 0.4986, 0.9602], ["Hf", 0.3217, 0.0697, 0.7516], ["O", 0.6674, 0.3399, 0.662], ["Hf", 0.4908, 0.6778, 0.6914], ["Hf", 0.7477, 0.2917, 0.8697], ["O", 0.1705, 0.975, 0.722], ["Hf", 0.5731, 0.439, 0.7484], ["O", 0.3094, 0.6531, 0.963], ["Hf", 0.3176, 0.808, 0.9357], ["O", 0.0954, 0.6079, 0.9151], ["O", 0.1668, 0.2663, 0.7222], ["O", 0.4224, 0.2515, 0.7259], ["O", 0.7682, 0.1718, 0.8373], ["O", 0.8322, 0.6459, 0.962], ["O", 0.5853, 0.8248, 0.7269], ["N", 0.4843, 0.5167, 0.8951], ["Hf", 0.7359, 0.9798, 0.8254], ["O", 0.3261, 0.6643, 0.6611], ["O", 0.6571, 0.317, 0.9613], ["O", 0.861, 0.8597, 0.7186], ["O", 0.695, 0.6496, 0.7676], ["O", 0.7598, 0.4507, 0.7296], ["O", 0.8363, 0.1924, 0.6622], ["O", 0.2846, 0.9451, 0.9077], ["O", 0.8658, 0.3268, 0.7678], ["Hf", 0.153, 0.5812, 0.871], ["N", 0.4922, 0.9823, 0.9588], ["O", 0.9825, 0.4945, 0.9647], ["O", 0.2909, 0.2666, 0.8362], ["O", 0.4524, 0.9901, 0.7476], ["O", 0.6525, 0.4747, 0.8222], ["O", 0.0143, 0.4312, 0.7164], ["O", 0.9338, 0.0458, 0.8486], ["O", 0.6411, 0.9616, 0.7818], ["O", 0.301, 0.2244, 0.9078], ["Hf", 0.7877, 0.6795, 0.8098], ["O", 0.0238, 0.9997, 0.9628], ["Y", 0.4243, 0.9709, 0.8682], ["Hf", 0.4902, 0.3541, 0.9303], ["Hf", 0.1473, 0.6244, 0.69], ["O", 0.6237, 0.1038, 0.8968], ["O", 0.8557, 0.6819, 0.6642], ["O", 0.9916, 0.9918, 0.6644], ["Hf", 0.0069, 0.841, 0.6945], ["Hf", 0.677, 0.1463, 0.7582], ["O", 0.4316, 0.6602, 0.786], ["O", 0.1837, 0.3414, 0.6628], ["O", 0.8621, 0.3282, 0.9139]]}, "definitions": "The barrier for holes is the channel's valence edge less the insulator's, and that for electrons is the insulator's conduction edge less the channel's. By our own rule, the glass's valence edge passes over one filled level for every 20 anions, which in oxides usually puts it 0.2 to 0.7 eV under the highest, and with nitrogen can put it further. Its conduction edge passes over up to as many empty levels that are spread over fewer than ten atoms.", "run_times": ["r²SCAN and HSE06 on the channel's crystal (8 atoms): 8 s on 16 vCPUs (Intel Xeon).", "melt, quench and vibrations of the glass with PET-MAD, 6 runs (100 atoms): 1,628 to 2,664 s each on 4 vCPUs (AMD EPYC).", "r²SCAN relaxation of the glass in the DFT code, 6 runs (100 atoms): 300 to 1,150 s each on 16 vCPUs (Intel Xeon).", "levels of the glass in the DFT code, once with HSE06 and twice with dielectric-dependent PBE0, 6 runs (100 atoms): 595 to 1,118 s each on 16 vCPUs (Intel Xeon).", "melt and quench of the insulator on the channel with PET-MAD, 10 runs (271 atoms): 1,139 to 1,731 s each on 16 vCPUs (AMD EPYC).", "r²SCAN relaxation of the stack in the DFT code, 10 runs (367 atoms): 329 to 711 s each on 16 vCPUs (Intel Xeon)."]}